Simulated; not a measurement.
{"formula": "MoCr2PtN", "space_group": "P4/mmm", "property": "electric field gradients and quadrupole couplings", "method": {"name": "r²SCAN", "program": "dft", "known_error": "In our tests on 74 crystals, none a known magnet or with a U, 83 quadrupole couplings lay typically 10% from the measured ones, but small ones can be far off, and in four salts with nearly degenerate d orbitals Fe's Mössbauer splittings were mostly 1.6 to 3 times too large."}, "notes": ["The gradients are for atoms at rest. Vzz is the tensor's principal value of largest size. A coupling is the size of eQVzz/h, for the isotope's tabulated quadrupole moment Q (Stone, IAEA, INDC(NDS)-0833, 2021).", "Spin–orbit coupling is left out, which can move the gradients at and beside Pt. In our tests it moved some heavy elements' by next to nothing, and Bi's in Bi₂Se₃ by over half.", "The gradients are those of the magnetic state, whose order, uneven filling of the orbitals or slight distortion can give a site a gradient or an asymmetry that the structure's symmetry forbids. Where it makes a site's atoms differ, the largest is given. An NQR line leaves out the hyperfine field of that order, which would split it.", "The remaining notes are on the crystal's structure and ground state.", "r²SCAN can give a metal moments that are too large, or that the real one lacks, and can choose the wrong order."], "caution": "Some of these results are doubtful; see the notes after them.", "structure": {"cell": {"a": 3.943, "c": 4.062}, "sites": [["Mo", "1a", 0, 0, 0], ["Cr", "2e", 0, 0.5, 0.5], ["Pt", "1c", 0.5, 0.5, 0], ["N", "1b", 0, 0, 0.5]], "relaxed_in": "r²SCAN", "starting_structure": "a calculated one from the Alexandria database"}, "values": {"sites": {"Mo": {"Vzz_1e21_V_per_m2": -14.8, "asymmetry": 0.0, "isotope": "95Mo", "quadrupole_coupling_size_MHz": 7.89, "highest_NQR_line_MHz": 2.37}, "Cr": {"Vzz_1e21_V_per_m2": -3.52, "asymmetry": 0.48, "isotope": "53Cr", "quadrupole_coupling_size_MHz": 12.8, "highest_NQR_line_MHz": 6.62}, "Pt": {"Vzz_1e21_V_per_m2": null}, "N": {"Vzz_1e21_V_per_m2": -1.01, "asymmetry": 0.0, "Vzz_axis": "along c (towards a neighbouring Mo)", "isotope": "14N", "quadrupole_coupling_size_MHz": 0.499, "highest_NQR_line_MHz": 0.374}}}, "ground_state": {"method": "r²SCAN", "program": "dft", "energy_above_hull_meV_per_atom": 117, "magnetic_order": "antiferromagnetic"}, "notes_on_the_results": {"notes": ["In 10²¹ V/m², Vzz comes out as +5.49 (asymmetry 0.00) at Pt. That isn't given as a value, since it's what is left of large parts that cancel, on which our codes have disagreed.", "By Löwdin's projections, N's p orbital along the axis of Vzz holds 1.43 electrons, and the two across it 1.42 each on average. These counts move charge from anions to cations, so they compare only between sites with like neighbours, and to about 0.03 electron. In our tests an imbalance of under 0.2 electron followed the gradient poorly.", "At Mo and Cr, a coarser mesh of k-points may change the gradient by up to a quarter, or by 0.04 × 10²¹ V/m² where it is small."]}, "run_times": {"this_property": ["r²SCAN single point with electric field gradients, 2 runs (5 atoms, spin-polarised): 28 s (2,816 k-points) and 35 s (6,300 k-points) on 16 vCPUs (AMD EPYC).", "r²SCAN single point (5 atoms, 1,296 k-points, spin-polarised): 68 s on 4 vCPUs (Intel Xeon).", "Together these used 21 vCPU-minutes."]}}